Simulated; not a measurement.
{"title": "GaCl₃(g) → GaCl₂* + Cl*, at the two atoms of one dimer (bare Si and bare Si) on otherwise H-covered Si(001)-2×1", "sort": "dissociative adsorption", "process": "epitaxy on Si from the vapour, or its doping, pretreatment or contamination", "equation": "GaCl₃(g) → GaCl₂* + Cl*", "surface": "H-covered Si(001)-2×1: rows of dimers, eight to a cell. Each dangling bond bears H, except at the reacting site. The site is the two atoms of one dimer (Si and Si), which are bare. What it costs to uncover a site isn't counted. In the equation, * marks a group on the surface.", "molecules": ["gallium trichloride"], "series": [{"series": "dissociative adsorption, as the reaction changes (crystal: Si; face: (001)-2×1; cover of the other sites: H; at the two atoms of one dimer (bare Si and bare Si))", "what_changes": "the reaction", "here": "GaCl₃(g) → GaCl₂* + Cl*"}, {"series": "dissociative adsorption, as the crystal changes (reaction: GaCl₃(g) → GaCl₂* + Cl*; face: (001)-2×1; cover of the other sites: H; site: the two atoms of one dimer)", "what_changes": "the crystal", "here": "Si, at the two atoms of one dimer (bare Si and bare Si)"}, {"series": "dissociative adsorption, as the face changes (reaction: GaCl₃(g) → GaCl₂* + Cl*; crystal: Si; cover of the other sites: H)", "what_changes": "the face", "here": "(001)-2×1, at the two atoms of one dimer (bare Si and bare Si)"}, {"series": "dissociative adsorption, as the cover of the other sites changes (reaction: GaCl₃(g) → GaCl₂* + Cl*; crystal: Si; face: (001)-2×1; at the two atoms of one dimer (bare Si and bare Si))", "what_changes": "the cover of the other sites", "here": "H"}, {"series": "dissociative adsorption, as the site changes (reaction: GaCl₃(g) → GaCl₂* + Cl*; crystal: Si; face: (001)-2×1; cover of the other sites: H)", "what_changes": "the site", "here": "at the two atoms of one dimer (bare Si and bare Si)"}, {"series": "dissociative adsorption, as the site's atoms change (reaction: GaCl₃(g) → GaCl₂* + Cl*; crystal: Si; face: (001)-2×1; cover of the other sites: H; site: the two atoms of one dimer)", "what_changes": "the site's atoms", "here": "at the two atoms of one dimer (bare Si and bare Si)"}], "method": {"slab": "The slab has 7 atomic layers, and was built at the bulk's r²SCAN+rVV10 lattice constants. Its lowest two layers are held, as is the underside's ending of H. The top's reconstruction and cover were chosen, and weren't tested against others. For this record DFT relaxed all but the 64 held atoms of the slab's 158 (Si₁₁₂H₄₆), in a periodic cell of 15.37 by 15.37 Å at 90° (2.36 nm²) that is 27.5 Å high.", "dft": "Plane-wave PAW DFT in our DFT code, with a cutoff of 510 eV (around which the plane waves fade out), the single k-point (0.25, 0.25), Gaussian smearing of 0.02 eV and a dipole correction. Each gas is one molecule in a box, at the same cutoff. Structures were converged on r²SCAN+rVV10's own forces, to 0.03 eV/Å unless a doubt says otherwise, by our optimiser, in which a learned potential only chooses the next point. Each energy is then a single point with a search for lower electronic states, magnetic ones included. The values in HSE06-D3(BJ), rev-vdW-DF2 and RPBE are such single points on r²SCAN+rVV10's structures, and not those methods' own minima or saddles. RPBE has no dispersion term, so can put a state that dispersion binds, as it does a large adsorbed molecule, far too high.", "search": "Paths were searched with the potential PET-MAD (PET-MAD-S 1.6, learned from r²SCAN without spin), with D3(BJ) added. From 2 choices of reacting atoms it relaxed 112 poses with the bonds half made, tried to climb from 16 of them to saddles, and drove the bonds from 10 other starts, and found 3 paths, repeats included. One of the lowest paths was then tried in DFT. A lower path, or another reaction altogether, may exist. Any barrier between the gas and the path's start wasn't searched for in DFT.", "clusters": "A value “on a cluster” is the slab's in HSE06-D3(BJ), plus the named method's less HSE06-D3(BJ)'s on H12Cl3GaSi9, which is cut from each structure around the reacting atoms, with H on its 12 cut bonds. A gas is its own cluster. Those runs are our DFT code's, all-electron and scalar-relativistic, with the functionals in x2c-TZVPPall with added diffuse functions, and with no counterpoise correction. Whatever the cluster leaves out, such as most of a molecule's binding by dispersion, stays the hybrid's. As a test of the cut, the change from r²SCAN+rVV10 to HSE06-D3(BJ) in the reaction energy differs by 0.06 eV between cluster and slab, or 2% of that value.", "zero_point_terms": "They are harmonic, from the vibrations of 10 atoms at and around the reacting bonds, with all the others held. Each is for r²SCAN+rVV10's own states, and needn't suit a method whose value is between others."}, "known_errors": ["This sort of step missed our check against measurements. Against 3 measured activation energies of hydrides' and HCl's sticking on Si(001) and Ge(001), with zero-point terms added and the lowest of our mechanisms for each, r²SCAN+rVV10 was off by 0.33 eV on average (98% of their mean size), and too low in each. On the same structures the error was 0.26 eV (77%) in HSE06-D3(BJ), 0.21 eV (62%) in rev-vdW-DF2, 0.19 eV (57%) in RPBE. An apparent activation energy of sticking is only a rough measure of the saddle's energy from the gas.", "In 94 random steps of this kind, a second search with two to four times the tries found a path more than 0.1 eV lower, or one with no barrier, in 6, where barriers averaged 1.0 eV. Six slower ones hadn't ended, and neither search can find a mechanism that wasn't among its routes.", "On our structures, mostly of non-metals, VASP's single points repeated 133 of r²SCAN+rVV10's barriers to 0.008 eV on average (1% of their mean size), and 159 reaction energies to 0.012 eV (1%). A finer k-mesh moved such values by under 0.01 eV on average (under 1%), and by 0.17 eV at most.", "Energies are electronic ones, extrapolated to no smearing, with no zero-point, thermal or entropy terms and no spin–orbit coupling. They hold for this slab and coverage, and the slab's size wasn't varied for this case."], "doubts": ["Some of these results are doubtful; see the notes after them."], "reacting_bonds": {"site_and_mechanism": "GaCl₂ goes to a surface Si atom and Cl to the other", "bonds_to_form": ["Ga159–Si12", "Cl160–Si11"], "bonds_to_break": ["Ga159–Cl160"]}, "outcome": "No barrier was found along this path. DFT followed it downhill to the reacted state. It starts 0.25 eV below the reactants apart, with the gas's nearest atom 4.0 Å from one of the surface's. The gas can also stay whole, as the adsorbed complex, and the barrier from that is unknown.", "values": [{"quantity": "barrier from the path's start to its end", "definition": "No saddle was found, in r²SCAN+rVV10. The other methods didn't test that.", "eV": {"r²SCAN+rVV10": 0.0}}, {"quantity": "adsorption energy", "definition": "The energy of the adsorbed complex less that of the reactants apart. It's negative where the gas binds, before it reacts. Only places near the reacting sites were searched.", "eV": {"r²SCAN+rVV10": -1.69, "HSE06-D3(BJ)": -1.83, "rev-vdW-DF2": -1.56, "RPBE": -0.66, "ωB97M-V on a cluster": -1.76}, "agreement": "The slab's 3 methods with dispersion agree on the sign, and span 0.27 eV, or 16% of r²SCAN+rVV10's value. RPBE, without dispersion, has the same sign as r²SCAN+rVV10.", "zero_point_term_to_add_eV": {"r²SCAN+rVV10": 0.02}}, {"quantity": "reaction energy", "definition": "The energy of the path's end less that of the reactants apart. It's negative where the step releases energy. The product is the minimum in which this path ends, and may not be the lowest.", "eV": {"r²SCAN+rVV10": -2.85, "HSE06-D3(BJ)": -2.99, "rev-vdW-DF2": -2.67, "RPBE": -2.0, "ωB97M-V on a cluster": -2.96}, "agreement": "The slab's 3 methods with dispersion agree on the sign, and span 0.32 eV, or 11% of r²SCAN+rVV10's value. RPBE, without dispersion, has the same sign as r²SCAN+rVV10.", "zero_point_term_to_add_eV": {"r²SCAN+rVV10": 0.04}}], "notes": ["HSE06-D3(BJ)'s values, and those on a cluster that build on them, are less sure, since the program warned of the surface before the step (dispersion reference change)."], "states": {"about": "All of these are r²SCAN+rVV10's, unless a key names another method. An atom's number is its place in the cell, and a bonded neighbour is any atom within about 1.3 times the sum of the covalent radii, which at a saddle can be a mere contact. Energies count from the surface before the step, with any arriving gas far away. Bader's charges are left out where their basins were doubtful, and on a slab with covalent bonds between like atoms, where their signs can mislead. Löwdin's are on another scale, and are too positive by the electrons that their orbitals miss, as their mean shows. A slab's gap and edges are those of the whole thin slab at its k-points, surface states and underside included, so they aren't the material's own. Those points omit Γ, so they can overstate even the slab's gap, and serve only to compare states. Where a molecule has no bound empty level, its LUMO is a state of its box. The dipole is the whole cell's, and is positive where its positive end is on top.", "in_order": [{"state": "the surface before the step", "is": "a minimum", "bonded_neighbours_Å": {"Si11": "Si12 2.30, Si23 2.38, Si27 2.38", "Si12": "Si11 2.30, Si28 2.33, Si24 2.33"}, "loewdin_charges_e": {"Si11": -0.14, "Si12": 0.22, "mean of all atoms": 0.04}, "gap_eV": {"r²SCAN+rVV10": 1.17, "HSE06-D3(BJ)": 1.56}, "band_edges_from_the_vacuum_eV": {"r²SCAN+rVV10": {"highest_filled": -5.15, "lowest_empty": -3.97}, "HSE06-D3(BJ)": {"highest_filled": -5.33, "lowest_empty": -3.77}}, "dipole_e_Å": 0.14}, {"state": "the arriving gas", "is": "a molecule of GaCl₃", "lengths_Å": {"Ga159–Cl160": 2.1}, "bonded_neighbours_Å": {"Ga159": "Cl160 2.10, Cl161 2.10, Cl162 2.10", "Cl160": "Ga159 2.10"}, "loewdin_charges_e": {"Ga159": 0.85, "Cl160": -0.21, "mean of all atoms": 0.05}, "homo_lumo_gap_eV": {"r²SCAN+rVV10": 5.66, "HSE06-D3(BJ)": 6.6}}, {"state": "the adsorbed complex", "is": "a minimum off the path, the lowest that was found with the gas whole and none of the step's bonds parted, which may lie at another site", "energy_eV": -1.69, "lengths_Å": {"Ga159–Cl160": 2.21, "Ga159–Si12": 2.42, "Cl160–Si12": 3.62}, "bonded_neighbours_Å": {"Si12": "Si24 2.35, Si28 2.36, Si11 2.36, Ga159 2.42", "Ga159": "Cl162 2.16, Cl161 2.20, Cl160 2.21, Si12 2.42", "Cl160": "Ga159 2.21"}, "loewdin_charges_e": {"Si12": -0.04, "Ga159": 0.55, "Cl160": -0.34, "mean of all atoms": 0.04}, "gap_eV": {"r²SCAN+rVV10": 1.01, "HSE06-D3(BJ)": 1.46}, "dipole_e_Å": -0.83}, {"state": "the path's start", "is": "no minimum, but the point from which DFT's free relaxation began, as the potential's search placed it", "energy_eV": -0.25, "lengths_Å": {"Ga159–Si12": 4.34, "Cl160–Si11": 4.77, "Ga159–Cl160": 2.11}}, {"state": "the path's end", "is": "a minimum", "energy_eV": -2.85, "lengths_Å": {"Ga159–Si12": 2.37, "Cl160–Si11": 2.11, "Ga159–Cl160": 3.09}, "bonded_neighbours_Å": {"Si11": "Cl160 2.11, Si27 2.35, Si23 2.35, Si12 2.40", "Si12": "Si28 2.35, Si24 2.35, Si11 2.40, Ga159 2.37", "Ga159": "Cl162 2.14, Cl161 2.14, Si12 2.37", "Cl160": "Si11 2.11"}, "loewdin_charges_e": {"Si11": 0.37, "Si12": -0.05, "Ga159": 0.55, "Cl160": -0.21, "mean of all atoms": 0.04}, "gap_eV": {"r²SCAN+rVV10": 1.97, "HSE06-D3(BJ)": 2.42}, "dipole_e_Å": -0.42}]}, "structures": {"about": "Positions in Å of the reacting groups and the atoms that hold them, with the vacuum along +z. The slab is periodic in its plane, so two bonded atoms may be printed a cell apart. The minima and saddles are r²SCAN+rVV10's.", "the path's start": "Si11 8.75 7.69 14.56; Si12 10.96 7.69 15.24; Si23 7.79 5.72 13.77; Si24 11.42 5.82 13.82; Si27 7.79 9.66 13.77; Si28 11.42 9.56 13.82; Ga159 10.68 7.96 19.57; Cl160 8.70 8.60 19.24; Cl161 12.18 9.39 19.93; Cl162 11.08 5.92 19.85", "the path's end": "Si11 8.42 7.69 14.89; Si12 10.82 7.69 14.94; Si23 7.79 5.73 13.76; Si24 11.43 5.74 13.77; Si27 7.79 9.64 13.76; Si28 11.43 9.64 13.77; Ga159 10.91 7.69 17.31; Cl160 7.84 7.69 16.92; Cl161 10.97 9.47 18.50; Cl162 10.96 5.90 18.50"}, "notes_on_the_results": {"doubts": ["Off the path, the search met a minimum at -2.85 eV in r²SCAN+rVV10, in which bonds have already changed (Ga159–Cl162 parted). So there may be an easier way, and no value counts from it."]}, "run_times": ["relaxations with the learned potential PET-MAD and D3(BJ) (158 atoms): 36 s on 8 vCPUs (Intel Xeon).", "search for the step's paths with the learned potential PET-MAD and D3(BJ) (162 atoms): 2,536 s on 16 vCPUs (AMD EPYC).", "r²SCAN+rVV10 relaxation in our DFT code, with the learned potential PET-MAD choosing the steps, 3 runs (158 to 162 atoms): 67 to 257 s each on 16 vCPUs (AMD EPYC).", "r²SCAN+rVV10 single point in our DFT code, with a search for lower electronic states, 5 runs (158 to 162 atoms): 127 to 257 s each on 16 vCPUs (AMD EPYC, Intel Xeon).", "r²SCAN+rVV10 relaxation of a molecule in our DFT code, with the learned potential PET-MAD choosing the steps (4 atoms): 15 s on 8 vCPUs (AMD EPYC).", "r²SCAN+rVV10 single point of a molecule in our DFT code, with a search for lower electronic states (4 atoms): 17 s on 8 vCPUs (AMD EPYC).", "r²SCAN+rVV10 search for saddles and their ends in our DFT code, with the learned potential PET-MAD choosing the steps (162 atoms): 378 s on 16 vCPUs (AMD EPYC).", "rev-vdW-DF2 single point of a molecule in our DFT code, with a search for lower electronic states (4 atoms): 13 s on 8 vCPUs (AMD EPYC).", "RPBE single point of a molecule in our DFT code, with a search for lower electronic states (4 atoms): 8 s on 8 vCPUs (AMD EPYC).", "HSE06-D3(BJ) single point of a molecule in our DFT code, with a search for lower electronic states (4 atoms): 15 s on 8 vCPUs (AMD EPYC).", "rev-vdW-DF2 single point in our DFT code, with a search for lower electronic states (158 atoms): 67 s on 16 vCPUs (AMD EPYC).", "RPBE single point in our DFT code, with a search for lower electronic states (158 atoms): 57 s on 16 vCPUs (AMD EPYC).", "HSE06-D3(BJ) single point in our DFT code, with a search for lower electronic states (158 atoms): 22 s on one H200.", "rev-vdW-DF2 single points on 2 structures in our DFT code, with a search for lower electronic states (162 atoms): 256 s on 16 vCPUs (AMD EPYC).", "RPBE single points on 2 structures in our DFT code, with a search for lower electronic states (162 atoms): 125 s on 16 vCPUs (AMD EPYC).", "HSE06-D3(BJ) single points on 2 structures in our DFT code, with a search for lower electronic states (162 atoms): 50 s on one H100.", "r²SCAN+rVV10 force constants by finite differences in our DFT code, 3 runs (158 to 162 atoms): 352 to 1,056 s each on 16 vCPUs (AMD EPYC, Intel Xeon).", "r²SCAN+rVV10 force constants by finite differences in our DFT code (4 atoms): 50 s on 8 vCPUs (AMD EPYC).", "single points of a molecule or a capped cluster in HSE06-D3(BJ), ωB97M-V, r²SCAN+rVV10, in a triple-zeta basis, in our DFT code, 4 runs (4 to 25 atoms): 9 to 68 s each on 8 vCPUs (AMD EPYC, Intel Xeon)."]}